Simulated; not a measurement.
{"formula": "C13H10ClI2N", "space_group": "C2/c", "property": "band gap", "method": {"name": "HSE06, without phonons or spin–orbit coupling, but for the values that name the coupling", "program": "dft", "known_error": ""}, "notes": ["HSE06's band edges were sought on its k-mesh, at points where the ground state's bands lie at or near their edges, and where its own levels pointed to a narrower gap. So a place that symmetry doesn't fix is usually taken from those bands, and is only rough.", "The change that spin–orbit coupling makes to the gap is from HSE06 made self-consistent with it.", "Coordinates of k are in the reciprocal axes of the conventional cell."], "values": {"band_gap_eV": 2.25, "gap_type": "indirect", "valence_top_at": "zone-boundary point k = (0.5, 0.5, −0.5)", "conduction_bottom_at": "zone-boundary point k = (0.5, 0.5, 0)", "least_direct_gap_eV": 2.32, "least_direct_gap_at": "near k = (0.3, 0.05, 0.25)", "band_gap_with_spin_orbit_eV": 2.07, "least_direct_gap_with_spin_orbit_eV": 2.12}, "structure": {"cell": {"a": 10.072, "b": 17.992, "c": 8.808, "beta": 122.33}, "sites": [["C", "4e", 0, 0.0606, 0.25], ["C", "8f", 0.1067, 0.0225, 0.4067], ["C", "8f", 0.107, 0.0569, 0.9027], ["C", "8f", 0.1788, 0.4401, 0.791], ["C", "8f", 0.1796, 0.4814, 0.2828], ["C", "8f", 0.2163, 0.0592, 0.5692], ["C", "8f", 0.217, 0.0977, 0.055], ["H", "4e", 0, 0.1209, 0.25], ["H", "4e", 0, 0.8496, 0.25], ["H", "8f", 0.0942, 0.4084, 0.6739], ["H", "8f", 0.096, 0.453, 0.159], ["H", "8f", 0.2154, 0.1195, 0.5727], ["H", "8f", 0.2193, 0.1579, 0.0496], ["N", "4e", 0, 0.9077, 0.25], ["I", "8f", 0.0005, 0.2757, 0.092], ["Cl", "4e", 0, 0.7365, 0.25]], "relaxed_in": "r²SCAN+rVV10", "starting_structure": "a measured one from the Crystallography Open Database"}, "ground_state": {"method": "r²SCAN+rVV10", "program": "dft", "energy_above_hull_meV_per_atom": 158, "band_gap_eV": 1.54, "band_gap_with_spin_orbit_eV": 1.35, "magnetic_order": "none"}, "run_times": {"this_property": ["HSE06 single point with band energies (54 atoms, 20 k-points, bands at 5 k-points): 34 s on 32 vCPUs (Intel Xeon).", "HSE06 single point with band energies (54 atoms, 6 k-points, bands at 4 k-points): 16 s on 16 vCPUs (AMD EPYC).", "HSE06+SOC single point with band energies (54 atoms, 6 k-points, bands at 4 k-points): 5.1 min on 32 vCPUs (Intel Xeon).", "Together these used 3.1 vCPU-hours."]}}